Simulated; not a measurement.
{"formula": "CrIrSe4", "space_group": "P2_1/c", "property": "orbital make-up of the electronic states", "method": {"name": "r²SCAN, with Löwdin's projections of the states", "program": "our DFT code", "known_error": "In our tests on 61 crystals, our DFT code and VASP agreed within 0.05 eV on a centre and 1 point on a share nine times in ten, but another choice of orbitals often changes a share by 10 to 60% of itself, and typically moves a centre by 0.1 eV, or by 0.3 for an early metal's d and 0.7 for a metal's p."}, "notes": ["Our DFT code projects the states on free atoms' orbitals, made orthogonal by Löwdin's method, and our own script averages over energy, so counts and shares are approximate.", "A shell's centre is the mean energy of the middle 80% of its filled states, over all its element's atoms, and its marks are the means around their 10% and 90% points. Its count includes its share of the bonds, so a formally empty shell has one too.", "Energies are from the Fermi level, and states are counted down to −12 eV, or −17 for Cr 3d and Se 4p. A shell may have gaps between its marks, so its centre is a mean and needn't be a level. Weight in a distant band can pull a mark far out, and the centre too.", "Densities of states are of both spins, and are converged to about 5%, except beside narrow peaks and in dips. Those at the Fermi level are averaged over about 0.1 eV, so beside a steep edge they take in its tail.", "The rest of the states lies in shells that aren't named, such as most elements' outer s, or in no orbital, as between the atoms. Most metals' empty p shells aren't projected on, so their neighbours' counts and shares take in part of that weight.", "These states are calculated without spin–orbit coupling, which would split Ir 5d and Se 4p.", "The remaining notes are on the crystal's structure and ground state.", "Without a U, r²SCAN can turn an insulating sulfide or selenide with moments into a metal, as r²SCAN did GaV₄S₈ in our tests, though most such metals had no gap in HSE06 either.", "r²SCAN can give a metal moments that are too large, or that the real one lacks, and can choose the wrong order."], "caution": "The crystal's structure or ground state is in some doubt; see the notes after the results.", "values": {"filled_shells": {"Cr 3d": {"electrons_per_atom": 4.9, "centre_eV": -2.87, "lower_mark_eV": -6.0, "upper_mark_eV": -1.4}, "Ir 5d": {"electrons_per_atom": 7.7, "centre_eV": -3.66, "lower_mark_eV": -6.3, "upper_mark_eV": -1.9}, "Se 4p": {"electrons_per_atom": 4.3, "centre_eV": -4.45, "lower_mark_eV": -7.0, "upper_mark_eV": -1.7}}, "states_at_the_fermi_level_per_eV_per_atom": 0.39, "mean_states_per_eV_per_atom_in_ranges_from_the_fermi_level": {"−1.5 to 0 eV": 0.22, "−0.3 to 0 eV": 0.37, "0 to 0.3 eV": 0.53, "0 to 1.5 eV": 0.64}, "shares_at_the_fermi_level_percent": {"Se 4p": 50, "Cr 3d": 23, "Ir 5d": 17, "the rest": 10}, "states_at_the_fermi_level_per_eV_per_atom_of_its_element": {"Cr 3d": 0.54, "Ir 5d": 0.41, "Se 4p": 0.29}}, "structure": {"cell": {"a": 6.065, "b": 6.032, "c": 6.045, "beta": 90.63}, "sites": [["Cr", "2a", 0, 0, 0], ["Ir", "2d", 0.5, 0, 0.5], ["Se", "4e", 0.1301, 0.1327, 0.3688], ["Se", "4e", 0.3668, 0.6307, 0.3668]], "relaxed_in": "r²SCAN", "starting_structure": "a calculated one from the Alexandria database"}, "ground_state": {"method": "r²SCAN", "program": "our DFT code", "energy_above_hull_meV_per_atom": 124, "magnetic_order": "ferromagnetic", "kind_of_order_is_decided_in_this_method": false}, "notes_on_the_results": {"notes": ["Within 1.5 eV of the Fermi level the density of states, per eV and atom and averaged over about 0.1 eV, is highest (0.86) at +1.30 eV. Within 1.5 eV of the Fermi level it is lowest (0.021) at −1.35 eV.", "The remaining notes are on the crystal's structure and ground state.", "The magnetic order is undecided, since the lowest states are too close to rank with confidence."]}, "run_times": {"this_property": ["Our DFT code, r²SCAN single point with density of states (12 atoms, 6×6×6 k-mesh, 11×11×11 k-mesh for the density of states, spin-polarised): 2.5 min on 16 vCPUs (Intel Xeon)."]}}